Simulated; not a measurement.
{"material": "amorphous Ge₂₈In₁₈Se₅₄", "family": "infrared chalcogenide glasses", "design": {"base": "Se", "second": "Ge", "second_percent": 28, "third": "In", "third_percent": 18, "fourth": null, "fourth_percent": 0}, "nominal_atomic_percent": {"Ge": 28.0, "In": 18.0, "Se": 54.0}, "method": "One cell of this glass, which learned potentials quenched from the melt and DFT then relaxed. One cell's values scatter about the glass's. The melts were cooled under a load, which was chosen to bring six trial glasses near their measured densities. So fast a quench leaves more disorder than a real glass has, and the composition may really crystallise or unmix. VASP then calculated the cells in r²SCAN+rVV10 at one k-point, without spin. A cell counts as relaxed if no force is over 0.15 eV/Å. A learned potential proposes how the ions follow a strain or a field, and directions in which it slides are pinned. That can leave one cell's modulus a fifth too high. The moduli are Voigt's averages, an upper bound. Neighbours are counted within 0.4 Å of the sum of their covalent radii but not across four-membered rings, and their means are over the atoms. The mean bond length averages each kind of bond's median. The formation energy is from the elements' crystals and molecules, whose runs had their own cutoff and k-meshes, with no correction. The electrons' responses are plain r²SCAN's. The spectrum is of independent electrons on a finer mesh, with the empty bands raised by HSE06's shift. Tauc's line is fitted where α is 100,000 to 400,000 per cm. The index is at 1550 nm, from that spectrum alone. The index leaves out the defects' absorption, below the Tauc gap or under 0.25 eV in r²SCAN. A nearly gapless cell's index can be a fifth from the others'.", "check_against_measurements": {"summary": "Against measurements on chalcogenide films and glasses, this method's mean error, and its root-mean-square error in a change, were: density 3% low and 4% (32 cases, and 1 with no value); Young's modulus 14% low and 20% (32 cases); index 7% high and 11% (18 cases); dielectric constant κ 4% high and 24% (8 cases, and 2 with no value); Tauc gap 22% low and 29% (27 cases). Over amorphous materials of all sorts, they were 1% high and 2% for 50 bond lengths, and 1% high and 13% for 53 coordination numbers. Between like materials the Tauc gap did no better than predicting no change. There were too few cases to judge dielectric constant κ. No formation energy or thermal conductivity was compared.", "properties": {"density": {"bar": "met", "least_change_taken_as_resolved": "10%"}, "Young's modulus": {"bar": "missed, with an error in a change of 20%, against a bar of 13% and 44% for predicting no change", "least_change_taken_as_resolved": "22%"}, "refractive index": {"bar": "missed, with an error in a change of 11%, against a bar of 3.5% and 22% for predicting no change", "least_change_taken_as_resolved": "13%"}, "mean bond length": {"bar": "missed, with an error in a change of 2.7% among films, against a bar of 2% and 22% for predicting no change", "least_change_taken_as_resolved": "4%"}, "mean coordination number": {"bar": "missed, with an error in a change of 13% (15% among films), against a bar of 10% and 69% for predicting no change", "least_change_taken_as_resolved": "17%"}}, "failed": {"Tauc gap, between like materials": "an error in a change of 29%, against a bar of 9% and 24% for predicting no change"}}, "atoms_in_the_cell": {"Ge": 28, "In": 18, "Se": 54}, "density_g_per_cm3": 5.125, "youngs_modulus_gpa": 31.235, "mean_coordination": 3.24, "mean_bond_length_angstrom": 2.603, "formation_energy_ev_per_atom": -0.311, "bulk_modulus_gpa": 24.815, "shear_modulus_gpa": 12.104, "failures": [], "structure_from_the_learned_potential": {"cubic_cell_side_angstrom": 13.952, "positions_angstrom": {"Ge": [[13.351, 3.31, 1.273], [3.26, 0.551, 8.21], [7.816, 8.364, 7.365], [13.053, 5.776, 1.39], [0.928, 8.701, 5.814], [4.699, 5.052, 9.946], [9.996, 3.839, 2.44], [4.068, 0.297, 11.795], [13.324, 13.497, 10.478], [6.944, 12.082, 8.548], [12.231, 9.596, 11.432], [9.342, 8.306, 10.326], [1.699, 13.441, 12.484], [10.888, 11.945, 12.715], [0.251, 12.013, 7.115], [1.279, 6.769, 2.614], [1.723, 2.478, 8.657], [2.698, 2.357, 0.601], [6.897, 6.522, 9.015], [12.108, 6.636, 13.145], [0.251, 10.263, 4.035], [4.031, 3.924, 6.76], [13.493, 13.868, 3.925], [4.395, 13.865, 6.047], [13.263, 5.374, 5.131], [6.366, 6.754, 12.421], [3.083, 5.709, 13.542], [7.289, 6.369, 4.832]], "In": [[12.717, 6.198, 9.041], [5.85, 2.307, 4.026], [5.027, 7.988, 2.567], [9.192, 0.438, 10.349], [9.592, 5.199, 7.329], [4.781, 10.75, 12.062], [9.136, 0.96, 5.571], [7.548, 10.624, 4.666], [7.709, 10.53, 1.004], [4.968, 13.431, 1.57], [1.494, 5.912, 8.606], [3.535, 10.669, 8.063], [12.253, 1.067, 7.395], [6.703, 3.128, 13.899], [10.379, 3.19, 12.81], [2.539, 4.294, 2.585], [0.678, 9.994, 0.609], [10.684, 11.621, 2.533]], "Se": [[11.355, 5.709, 3.162], [2.43, 13.883, 0.921], [5.849, 13.017, 12.891], [6.086, 9.01, 13.545], [2.642, 7.873, 0.876], [8.424, 11.999, 10.495], [1.92, 11.174, 2.712], [8.601, 3.411, 4.327], [12.818, 7.594, 6.16], [11.21, 2.033, 1.324], [1.433, 3.806, 6.668], [5.659, 11.096, 2.565], [5.13, 0.792, 9.667], [1.544, 9.012, 8.102], [0.731, 0.271, 6.107], [11.543, 8.58, 9.2], [8.878, 4.81, 0.565], [0.633, 2.64, 13.313], [8.72, 12.929, 3.98], [13.278, 8.6, 2.574], [5.546, 10.108, 9.596], [3.658, 0.706, 3.949], [8.638, 10.618, 7.165], [5.458, 5.507, 0.548], [6.895, 1.315, 1.826], [4.33, 2.547, 12.689], [4.577, 4.576, 4.371], [4.027, 6.981, 11.459], [8.105, 2.528, 11.665], [11.985, 4.318, 7.102], [2.039, 12.63, 9.074], [9.198, 9.376, 2.818], [0.003, 8.016, 12.41], [6.054, 8.476, 5.665], [11.659, 1.438, 4.876], [12.099, 12.556, 8.438], [12.327, 11.591, 4.729], [7.012, 4.935, 7.009], [10.337, 8.339, 12.697], [9.125, 12.624, 0.431], [12.145, 4.818, 11.55], [3.973, 6.242, 7.794], [4.522, 11.513, 5.829], [13.499, 1.972, 9.583], [11.364, 0.485, 11.897], [2.176, 10.97, 12.381], [2.546, 7.371, 4.723], [9.462, 7.379, 5.825], [0.467, 2.751, 3.296], [2.323, 4.005, 10.403], [12.614, 11.891, 0.608], [9.116, 5.836, 9.903], [6.461, 1.177, 6.349], [9.675, 1.746, 8.12]]}}, "structure_relaxed_by_dft": {"cubic_cell_side_angstrom": 13.943, "positions_angstrom": {"Ge": [[13.194, 3.151, 1.325], [3.24, 0.537, 8.154], [7.83, 8.378, 7.354], [12.985, 5.631, 1.303], [0.934, 8.704, 5.841], [4.68, 5.079, 9.926], [9.928, 3.692, 2.504], [4.081, 0.28, 11.751], [13.256, 13.344, 10.486], [6.933, 12.068, 8.536], [12.328, 9.807, 11.47], [9.388, 8.542, 10.254], [1.751, 13.351, 12.346], [10.823, 11.818, 12.682], [0.238, 12.03, 7.056], [1.202, 6.799, 2.707], [1.716, 2.466, 8.614], [2.613, 2.213, 0.646], [6.918, 6.61, 9.065], [12.056, 6.702, 13.045], [0.159, 10.233, 4.054], [4.088, 3.899, 6.775], [13.509, 0.084, 3.918], [4.384, 13.852, 5.999], [13.209, 5.314, 5.096], [6.273, 6.691, 12.292], [2.94, 5.738, 13.569], [7.335, 6.301, 4.866]], "In": [[12.792, 6.513, 8.952], [5.916, 2.31, 4.009], [5.109, 7.851, 2.525], [9.048, 0.509, 10.51], [9.627, 5.126, 7.468], [4.809, 10.709, 12.047], [9.182, 0.903, 5.651], [7.621, 10.603, 4.601], [7.738, 10.465, 0.967], [4.956, 13.356, 1.565], [1.498, 5.929, 8.513], [3.527, 10.673, 8.067], [12.203, 1.127, 7.526], [6.74, 3.073, 13.804], [10.617, 3.265, 12.782], [2.631, 4.364, 2.397], [0.634, 9.918, 0.647], [10.724, 11.617, 2.505]], "Se": [[11.288, 5.605, 3.14], [2.406, 13.712, 0.816], [5.868, 12.98, 12.866], [6.082, 8.949, 13.534], [2.662, 7.894, 0.972], [8.466, 11.967, 10.443], [1.808, 11.203, 2.749], [8.578, 3.354, 4.449], [12.806, 7.577, 6.158], [11.14, 1.792, 1.665], [1.462, 3.797, 6.615], [5.684, 11.016, 2.566], [5.134, 0.713, 9.624], [1.517, 9.05, 8.143], [0.797, 0.291, 6.105], [11.634, 8.926, 9.189], [8.722, 4.766, 0.784], [0.509, 2.519, 13.34], [8.744, 12.967, 3.939], [13.133, 8.591, 2.609], [5.565, 10.065, 9.565], [3.685, 0.704, 3.89], [8.658, 10.63, 7.105], [5.362, 5.431, 0.439], [6.865, 1.274, 1.782], [4.25, 2.481, 12.707], [4.603, 4.546, 4.381], [3.956, 7.041, 11.404], [7.976, 2.705, 11.484], [12.062, 4.351, 7.227], [2.0, 12.624, 9.038], [9.267, 9.342, 2.796], [0.046, 8.126, 12.512], [6.107, 8.466, 5.609], [11.703, 1.539, 5.02], [12.052, 12.543, 8.368], [12.261, 11.608, 4.736], [7.023, 4.923, 7.129], [10.361, 8.607, 12.649], [9.109, 12.605, 0.433], [12.293, 5.174, 11.228], [4.011, 6.235, 7.753], [4.475, 11.507, 5.808], [13.553, 1.919, 9.676], [11.333, 0.306, 11.912], [2.2, 10.89, 12.276], [2.568, 7.39, 4.786], [9.491, 7.313, 5.904], [0.537, 2.751, 3.286], [2.331, 3.994, 10.346], [12.616, 11.86, 0.553], [9.155, 5.985, 9.97], [6.441, 1.134, 6.353], [9.608, 1.765, 8.196]]}}, "run_times": ["melt and quench on a learned NEP in LAMMPS, and an anneal on PET-MAD-S 1.6, 6 runs (100 atoms): 767 to 1,012 s each on 4 vCPUs (Intel Xeon).", "r²SCAN+rVV10 relaxation in VASP, 5 runs (100 atoms): 651 to 1,509 s each on 16 vCPUs (AMD EPYC, Intel Xeon).", "r²SCAN response to a field in VASP, 3 runs (100 atoms): 1,504 to 3,236 s each on 16 vCPUs (AMD EPYC, Intel Xeon).", "r²SCAN+rVV10 force constants in VASP, 3 runs (100 atoms): 510 to 587 s each on 16 vCPUs (AMD EPYC, Intel Xeon).", "r²SCAN+rVV10 elastic constants in VASP, 5 runs (100 atoms): 813 to 1,467 s each on 16 vCPUs (AMD EPYC).", "HSE06 levels in VASP, 3 runs (100 atoms): 133 to 187 s each on 16 vCPUs (AMD EPYC, Intel Xeon).", "r²SCAN optical spectrum in VASP, 3 runs (100 atoms): 503 to 761 s each on 16 vCPUs (AMD EPYC)."]}